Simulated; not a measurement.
{"formula": "GaAlO3", "space_group": "C2/m", "property": "relaxed structure and formation energy", "method": {"name": "r²SCAN", "program": "dft", "known_error": "On oxides and halides in our tests, it missed measured formation enthalpies by 0.07 eV per atom and volumes by 1% on average. Its competing phases and elements may have used one too. Put on one zero, their energies agreed within 0.13 meV per atom in nine of ten, but about one magnetic run in fifty ended in another state."}, "notes": ["A learned potential took the relaxation's first steps, and DFT finished it. No distortion of lower symmetry was looked for, except any that an order of spins or orbitals brings, so the crystal may be unstable against one.", "The hull is built from a list of measured and predicted phases of these elements, in the same method. Most of those were relaxed by a learned potential and then loosely by DFT, which in a few left the potential's cell as it was.", "A label such as O1 counts that element's sites, in the structure's order.", "The formation energy is relative to α-Ga, fcc Al and O₂ molecules.", "The gap in r²SCAN is typically 20 to 30% too narrow, by our tests."], "values": {"formation_energy_eV_per_atom": -2.696, "energy_above_hull_meV_per_atom": 2, "cohesive_energy_eV_per_atom": 5.69, "band_gap_eV": 3.99, "gap_is_direct": false, "least_direct_gap_eV": 4.07, "density_g_per_cm3": 4.89, "volume_Å3_per_atom": 9.84, "magnetic_order": "none", "dimensions_of_bonding": 3, "is_polar": false, "nearest_neighbours_Å": {"Ga–O": 1.83, "Al–O": 1.85}, "neighbours": {"Ga": "4 O (3 at 1.83 and 1 at 1.87 Å) [GaO₄ tetrahedron, angles 107 to 121°]", "Al": "6 O at 1.85 to 2.01 Å [AlO₆ octahedron, angles 80 to 103°]", "O1": "1 Ga at 1.83 Å and 2 Al at 1.88 Å", "O2": "1 Ga at 1.87 Å and 3 Al (1 at 1.93 and 2 at 2.01 Å)", "O3": "2 Ga at 1.83 Å and 1 Al at 1.85 Å"}, "shortest_distances_of_other_pairs_Å": {"Ga–Ga": 2.95, "Al–Al": 2.95, "Ga–Al": 3.21}, "lowest_mixture_of_other_formulas": [{"formula": "Al2O3", "space_group": "R-3c", "share_of_atoms": 0.5, "formation_energy_eV_per_atom": -3.308, "structure_is_from": "the Materials Project"}, {"formula": "Ga2O3", "space_group": "C2/m", "share_of_atoms": 0.5, "formation_energy_eV_per_atom": -2.087, "structure_is_from": "the Materials Project"}], "energy_above_that_mixture_meV_per_atom": 2}, "measured": ["Measured on AlGaO3 (alloy, R-3c): band gap 6.45 eV (film, XPS energy-loss onset)."], "structure": {"cell": {"a": 12.003, "b": 2.954, "c": 5.724, "beta": 104.26}, "sites": [["Ga", "4i", 0.0915, 0, 0.2969], ["Al", "4i", 0.3399, 0, 0.1816], ["O", "4i", 0.1651, 0, 0.6174], ["O", "4i", 0.1751, 0, 0.0611], ["O", "4i", 0.4988, 0, 0.2409]], "relaxed_in": "r²SCAN", "before_relaxation": {"source": "an ordered model of a disordered alloy, made by putting other elements into a structure from the Materials Project or the Crystallography Open Database and relaxing it with the learned potential PET-OMat", "space_group": "C2/m", "cell": {"a": 12.166, "b": 2.991, "c": 5.778, "beta": 104.19}, "sites": [["Ga", "4i", 0.0909, 0, 0.2966], ["Al", "4i", 0.3398, 0, 0.182], ["O", "4i", 0.1646, 0, 0.6178], ["O", "4i", 0.1758, 0, 0.0618], ["O", "4i", 0.4981, 0, 0.2399]]}}, "notes_on_the_results": {"notes": ["Through its 4 O, Ga shares corners with 2 Ga (Ga–O–Ga 108°) and 7 Al. Through its 6 O, Al shares edges with 4 Al, and corners with 7 Ga.", "Another structure of this formula, one from the Materials Project in space group Pna2_1, lies 25 meV per atom above the crystal.", "No moments survive from a start with parallel spins.", "The band gap is indirect, from the zone-boundary point k = (1, 0, −0.5) to Γ. The least direct gap lies at Γ. Here k is in the reciprocal axes of the conventional cell."]}, "run_times": {"relaxation_and_ground_state": ["The learned potential PET-MAD, first guess at the structure, which DFT may not use (10 atoms): 14 s on 4 vCPUs (AMD EPYC).", "r²SCAN single point, 2 runs (10 atoms): 12 s (96 k-points, spin-polarised) and 19 s (450 k-points) on 4 vCPUs (Intel Xeon).", "r²SCAN relaxation (10 atoms, 96 k-points, 5 steps): 13 s on 4 vCPUs (Intel Xeon).", "r²SCAN single point with band energies, 3 runs (10 atoms, 96 k-points): from 9 s (bands at 21 k-points) to 23 s (bands at 179 k-points) on 4 vCPUs (Intel Xeon), summing to 44 s.", "Together these used 6.8 vCPU-minutes."]}}